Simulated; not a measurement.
{"material": "amorphous SiO₂/largely crystalline HfO₂ with an oxide layer of 50% Nd and 50% P", "family": "dipole layers between amorphous silica and largely crystalline hafnia", "design": {"dopant": "Nd", "codopant": "P", "share": 50}, "added_cations_1e14_per_cm2": {"Nd": 3.63, "P": 3.63}, "method": "Learned potentials made this structure. NEP89 quenched the two films, and PET-MAD relaxed them, and then, with every mass set to 25 u, melted the middle of the stack at 5000 K, held it at 3200 K for 4.5 ps, cooled it to 1400 K in 9 ps and then to 100 K, and relaxed it. r²SCAN in our DFT code at 500 eV (PAW, Γ point, dipole correction) then relaxed it for up to 12 steps, towards 0.12 eV/Å. Atoms tagged 0 stayed where the potentials put them, and those tagged 2 moved as one body. The undoped stacks' and crystalline oxides' values were calculated beforehand in our DFT code, with the same PAW files. A threshold shift is the vacuum step of a blank, which is the same stack with a layer of HfO₂, less this stack's. The learned potential is poor for open 4f shells, so it melted La in place of Nd, and only the DFT relaxation tells the two apart. There Nd is trivalent, with its 4f electrons held in the core, so their levels are left out of the gap. In trials with P alone, no chain of bonds joined the silica to the hafnia in 3 of 16 cells. The shift of such a cell is that of two separate faces with the oxide between them, and not of a bonded gate stack.", "check_against_measurements": "This method missed its check: for six elements, differences between mean shifts were 0.32 V off, where 0.25 was allowed and predicting no change gives 0.44. That supports a large change's direction, and not its size. The other quantities are unchecked. No measured shift was compared for Nd. No measured shift was compared for P.", "limits": "There is no silicon channel, gate metal or fixed charge, and the layer was put at the interface by hand. The potentials have no explicit long-range electrostatics. PET-MAD's energies favour large dipoles more than r²SCAN's do, so it probably exaggerates differences between layers. The slab's free faces can set its gap. The melt's height is fixed by an assumed volume for each oxide, which the added thickness mostly repeats.", "note": "This is one small glass. Its step scatters from glass to glass by 0.6 to 1.2 V, depending on the layer, so only the mean of many is a prediction. A state's shares are as our DFT code divides it among the atoms, and another division would give other shares.", "caution": "Some of these results are doubtful; see the notes after them.", "zero_of_the_shifts": "The blank only adds HfO₂ to HfO₂, which should shift nothing, yet its vacuum step lies 0.26 ± 0.05 V from that of the stack with no layer, for an unknown cause. So the zero of these shifts is unsure by about that much, and those from the blank were mostly more negative than the measured ones.", "threshold_shift_of_all_cells_V": {"mean": -0.519, "standard_error": 0.081, "cells": 128, "mean_from_the_stack_with_no_layer": -0.254}, "r2SCAN": {"vacuum_step_hafnia_less_silica_eV": -0.859, "slab_gap_eV": 4.118, "highest_filled_state_shares": {"Si": 0.0, "O": 0.95, "Hf": 0.05, "P": 0.01, "Nd": 0.0}, "lowest_empty_state_shares": {"Si": 0.0, "O": 0.37, "Hf": 0.6, "P": 0.0, "Nd": 0.02}, "threshold_shift_V": -0.103, "largest_force_left_eV_per_angstrom": 0.093, "dopants": {"Nd": {"effective_coordination_number": 4.85, "oxygen_bond_angstrom": 2.356, "share_of_its_oxygens_on_Si": 0.42, "share_of_its_oxygens_on_Hf": 0.58}, "P": {"effective_coordination_number": 3.85, "oxygen_bond_angstrom": 1.533, "share_of_its_oxygens_on_Si": 0.19, "share_of_its_oxygens_on_Hf": 0.56}}, "Si_O_Si_bridges": 41, "oxygens_on_one_Si": 14, "O_O_bonds": 0}, "structure_from_the_learned_potentials": {"cell_angstrom": [10.5, 10.5, 30.0], "elements": "Si O Si O O Si Si O Si O O O O Si O Si O O O O Si O Si O O Si Si Si O O O O Si O O Si O O O Si O O O Si O Si O O O O O O O Si Si O O O O O O O Si Si Si O Si O O Si O O Hf Hf Hf Hf Hf O O O Hf Hf O Hf Hf O O O O O O Hf O O O O O O Hf Hf O Hf O O O O O O Hf O O O Hf O Hf O Hf Hf O O O O O Hf O Hf O O O O O Hf Hf O Hf Hf O O O O O O O O O O O O O P O O P Nd Nd O O O P Nd Nd O O O O P O O", "tags": "111100101001000000000101111000010101001010100010101100110001111111110011222122222111221121121212111112121112121222121121221212121221122121112122111111111111111111111111", "positions_angstrom": [[7.794, 5.082, 9.059], [6.192, 6.029, 12.163], [8.178, 3.373, 15.398], [7.335, 2.29, 16.245], [0.617, 8.298, 5.854], [5.634, 7.336, 8.535], [5.813, 4.783, 11.274], [6.863, 6.361, 8.984], [9.097, 8.688, 13.896], [8.092, 10.269, 7.93], [0.619, 5.64, 5.99], [4.915, 8.021, 9.789], [3.835, 1.949, 5.364], [0.667, 4.243, 6.82], [4.625, 6.351, 7.709], [8.202, 0.136, 6.336], [4.425, 3.103, 7.605], [7.179, 9.641, 5.524], [0.771, 4.534, 8.418], [8.822, 2.155, 8.564], [4.677, 1.736, 8.444], [7.073, 4.306, 10.307], [8.435, 2.931, 7.198], [2.284, 8.719, 9.739], [7.752, 4.85, 15.957], [2.946, 5.76, 11.238], [3.184, 0.874, 10.991], [1.352, 7.004, 6.45], [7.817, 1.752, 6.213], [5.42, 7.312, 5.362], [9.778, 3.491, 6.498], [8.561, 9.218, 12.449], [3.579, 0.453, 6.007], [1.86, 4.173, 14.822], [2.006, 3.444, 6.387], [3.622, 8.492, 10.616], [9.753, 10.49, 5.856], [1.272, 7.04, 8.083], [3.317, 7.295, 11.666], [5.799, 8.831, 5.929], [3.922, 9.929, 11.31], [2.869, 7.014, 5.901], [2.964, 1.374, 12.532], [7.788, 0.97, 8.979], [6.238, 1.427, 8.768], [0.658, 9.84, 6.352], [9.345, 5.746, 9.29], [2.009, 0.063, 5.797], [9.803, 3.219, 15.278], [0.725, 9.852, 7.961], [8.042, 0.437, 10.474], [9.837, 0.098, 16.905], [3.978, 0.544, 7.585], [3.627, 3.347, 6.21], [2.653, 5.434, 14.164], [9.968, 0.965, 12.224], [5.976, 8.555, 7.522], [4.214, 4.76, 5.611], [7.401, 4.099, 7.721], [2.59, 4.938, 12.59], [1.72, 6.767, 14.271], [4.024, 1.79, 9.95], [1.407, 8.255, 14.766], [0.532, 5.931, 9.118], [9.224, 10.302, 11.406], [4.293, 5.052, 10.6], [1.102, 9.818, 9.538], [7.373, 10.345, 17.255], [4.566, 9.791, 5.446], [4.319, 6.324, 6.106], [1.754, 0.667, 10.21], [1.508, 5.857, 10.428], [6.736, 4.42, 23.106], [9.323, 2.667, 24.204], [4.072, 9.669, 24.197], [2.721, 0.753, 19.374], [9.325, 9.667, 24.202], [8.176, 0.92, 24.63], [5.326, 6.168, 22.621], [2.605, 6.169, 22.817], [1.489, 4.42, 23.108], [1.382, 10.322, 16.66], [3.371, 2.732, 19.951], [10.307, 9.797, 20.602], [9.322, 6.166, 24.204], [5.367, 4.423, 24.581], [1.408, 4.872, 20.98], [1.717, 1.581, 17.809], [0.116, 7.922, 24.57], [8.594, 7.25, 14.364], [4.08, 5.796, 14.766], [1.489, 7.92, 23.1], [2.5, 9.474, 14.847], [8.175, 4.42, 24.632], [6.444, 4.365, 20.895], [0.116, 4.415, 24.578], [5.817, 3.005, 18.359], [4.858, 0.761, 19.085], [1.788, 4.125, 19.171], [4.186, 0.146, 14.111], [1.393, 1.37, 15.245], [6.738, 7.915, 23.102], [0.6, 2.659, 19.987], [2.602, 2.672, 22.82], [0.265, 4.16, 17.77], [0.885, 8.234, 16.313], [5.721, 7.164, 16.551], [0.078, 2.662, 22.622], [5.381, 2.624, 20.292], [7.857, 6.166, 22.81], [6.53, 7.925, 20.975], [5.323, 2.678, 22.621], [6.739, 0.92, 23.102], [2.602, 9.67, 22.809], [2.305, 8.175, 19.045], [5.365, 0.921, 24.569], [1.248, 3.098, 16.412], [5.479, 9.644, 20.439], [8.176, 7.913, 24.63], [6.374, 0.935, 20.99], [7.851, 2.672, 22.816], [2.926, 7.924, 24.627], [1.216, 6.372, 18.86], [4.073, 2.671, 24.207], [1.32, 7.992, 20.922], [1.486, 0.92, 23.103], [2.881, 4.011, 17.404], [2.926, 0.918, 24.628], [9.336, 1.232, 20.888], [0.074, 9.671, 22.617], [5.366, 7.92, 24.573], [7.235, 6.127, 20.344], [5.959, 1.246, 17.248], [2.925, 4.423, 24.638], [4.074, 6.17, 24.206], [10.486, 6.408, 20.516], [5.325, 9.666, 22.614], [2.933, 9.748, 17.795], [9.29, 8.088, 20.683], [8.874, 5.966, 19.257], [0.081, 6.165, 22.623], [3.548, 9.32, 20.241], [0.116, 0.915, 24.576], [7.848, 9.667, 22.82], [8.46, 9.724, 15.061], [6.068, 6.187, 18.733], [1.521, 0.548, 20.998], [5.235, 3.417, 14.679], [0.799, 9.603, 18.878], [5.36, 7.392, 17.999], [5.776, 8.715, 18.588], [5.782, 1.321, 13.42], [6.042, 2.808, 13.557], [5.059, 4.62, 16.66], [0.819, 2.322, 13.23], [7.561, 3.147, 13.813], [3.867, 7.068, 18.232], [8.72, 8.315, 17.189], [8.621, 9.72, 16.63], [6.157, 7.112, 14.099], [9.53, 6.182, 16.888], [10.262, 9.505, 10.396], [9.182, 3.918, 20.954], [0.214, 8.85, 13.826], [5.632, 3.419, 12.191], [9.957, 2.641, 20.985], [5.202, 9.095, 13.893], [4.598, 0.863, 15.916]]}, "structure_after_r2SCAN": {"cell_angstrom": [10.5, 10.5, 30.0], "elements": "Si O Si O O Si Si O Si O O O O Si O Si O O O O Si O Si O O Si Si Si O O O O Si O O Si O O O Si O O O Si O Si O O O O O O O Si Si O O O O O O O Si Si Si O Si O O Si O O Hf Hf Hf Hf Hf O O O Hf Hf O Hf Hf O O O O O O Hf O O O O O O Hf Hf O Hf O O O O O O Hf O O O Hf O Hf O Hf Hf O O O O O Hf O Hf O O O O O Hf Hf O Hf Hf O O O O O O O O O O O O O P O O P Nd Nd O O O P Nd Nd O O O O P O O", "tags": "111100101001000000000101111000010101001010100010101100110001111111110011222122222111221121121212111112121112121222121121221212121221122121112122111111111111111111111111", "positions_angstrom": [[7.778, 5.072, 9.062], [6.159, 6.113, 12.05], [8.102, 3.381, 15.223], [7.375, 2.203, 16.044], [0.617, 8.298, 5.854], [5.634, 7.336, 8.535], [5.76, 4.848, 11.211], [6.863, 6.361, 8.984], [8.952, 8.696, 13.933], [8.092, 10.269, 7.93], [0.619, 5.64, 5.99], [4.933, 8.078, 9.772], [3.835, 1.949, 5.364], [0.667, 4.243, 6.82], [4.625, 6.351, 7.709], [8.202, 0.136, 6.336], [4.425, 3.103, 7.605], [7.179, 9.641, 5.524], [0.771, 4.534, 8.418], [8.822, 2.155, 8.564], [4.677, 1.736, 8.444], [7.038, 4.3, 10.3], [8.435, 2.931, 7.198], [2.311, 8.761, 9.689], [7.62, 4.808, 15.869], [2.946, 5.825, 11.134], [3.131, 0.941, 10.937], [1.352, 7.004, 6.45], [7.817, 1.752, 6.213], [5.42, 7.312, 5.362], [9.778, 3.491, 6.498], [8.583, 9.219, 12.439], [3.579, 0.453, 6.007], [1.759, 4.33, 14.647], [2.006, 3.444, 6.387], [3.636, 8.554, 10.587], [9.753, 10.49, 5.856], [1.272, 7.04, 8.083], [3.308, 7.346, 11.612], [5.799, 8.831, 5.929], [3.88, 10.004, 11.285], [2.869, 7.014, 5.901], [2.864, 1.482, 12.438], [7.788, 0.97, 8.979], [6.238, 1.427, 8.768], [0.658, 9.84, 6.352], [9.33, 5.734, 9.28], [2.009, 0.063, 5.797], [9.724, 3.31, 15.011], [0.725, 9.852, 7.961], [8.055, 0.427, 10.464], [9.767, 0.168, 16.539], [3.978, 0.544, 7.585], [3.627, 3.347, 6.21], [2.629, 5.533, 14.011], [9.985, 0.984, 12.188], [5.976, 8.555, 7.522], [4.214, 4.76, 5.611], [7.401, 4.099, 7.721], [2.606, 4.976, 12.465], [1.723, 6.89, 14.091], [4.01, 1.842, 9.926], [1.414, 8.295, 14.782], [0.506, 5.94, 9.097], [9.241, 10.311, 11.406], [4.276, 5.137, 10.458], [1.1, 9.83, 9.528], [7.407, 10.411, 17.35], [4.566, 9.791, 5.446], [4.319, 6.324, 6.106], [1.73, 0.716, 10.123], [1.478, 5.915, 10.396], [6.515, 4.518, 22.848], [9.102, 2.764, 23.947], [3.852, 9.767, 23.94], [2.558, 0.814, 19.147], [9.105, 9.764, 23.944], [7.956, 1.018, 24.372], [5.106, 6.265, 22.364], [2.384, 6.266, 22.559], [1.268, 4.517, 22.851], [1.3, 10.522, 16.41], [3.207, 2.831, 19.722], [10.143, 9.882, 20.338], [9.102, 6.263, 23.946], [5.146, 4.52, 24.323], [1.214, 4.972, 20.734], [1.587, 1.736, 17.589], [-0.104, 8.019, 24.313], [8.456, 7.227, 14.317], [4.072, 5.842, 14.604], [1.269, 8.018, 22.843], [2.421, 9.574, 14.653], [7.954, 4.517, 24.375], [6.233, 4.451, 20.653], [-0.105, 4.513, 24.321], [5.704, 3.071, 18.106], [4.692, 0.858, 18.866], [1.633, 4.184, 18.975], [4.145, 0.158, 13.945], [1.393, 1.544, 15.02], [6.518, 8.012, 22.845], [0.405, 2.748, 19.746], [2.382, 2.769, 22.563], [0.111, 4.246, 17.538], [1.136, 8.239, 16.388], [5.689, 7.167, 16.36], [-0.143, 2.759, 22.365], [5.212, 2.701, 20.048], [7.636, 6.263, 22.553], [6.317, 8.016, 20.725], [5.103, 2.775, 22.364], [6.519, 1.017, 22.845], [2.381, 9.768, 22.552], [2.056, 8.272, 18.606], [5.145, 1.019, 24.312], [1.158, 3.243, 16.208], [5.259, 9.716, 20.184], [7.956, 8.01, 24.372], [6.189, 1.018, 20.748], [7.631, 2.769, 22.558], [2.705, 8.021, 24.37], [0.978, 6.455, 18.591], [3.852, 2.769, 23.949], [1.108, 8.115, 20.606], [1.266, 1.017, 22.845], [2.769, 4.159, 17.216], [2.705, 1.016, 24.371], [9.142, 1.312, 20.631], [-0.146, 9.768, 22.359], [5.146, 8.018, 24.316], [7.026, 6.218, 20.135], [5.947, 1.282, 17.077], [2.705, 4.52, 24.38], [3.854, 6.268, 23.949], [10.302, 6.531, 20.25], [5.104, 9.763, 22.356], [2.827, 9.937, 17.536], [9.087, 8.197, 20.415], [8.646, 6.057, 19.023], [-0.139, 6.262, 22.366], [3.344, 9.375, 19.93], [-0.104, 1.012, 24.319], [7.628, 9.764, 22.563], [8.121, 9.688, 15.01], [5.789, 6.251, 18.569], [1.334, 0.662, 20.77], [5.129, 3.356, 14.672], [0.681, 9.83, 18.622], [5.185, 7.465, 17.757], [5.592, 8.794, 18.322], [5.69, 1.377, 13.231], [5.908, 2.855, 13.472], [4.94, 4.707, 16.539], [0.78, 2.479, 13.081], [7.421, 3.231, 13.668], [3.675, 7.19, 17.853], [8.794, 8.381, 17.07], [8.535, 9.77, 16.536], [6.079, 7.158, 13.992], [9.306, 6.152, 16.772], [10.284, 9.496, 10.408], [8.963, 3.991, 20.68], [0.046, 8.896, 14.127], [5.431, 3.553, 12.171], [9.745, 2.726, 20.722], [5.12, 9.096, 13.692], [4.641, 0.769, 15.752]]}, "notes_on_the_results": {"known_limit": "Where our DFT code holds a lanthanide's 4f shell in the core, it uses pslibrary's PAW files with an added f projector. That projector was set by agreement with VASP, so a repeat in VASP isn't wholly independent. "}, "run_times": ["melt and quench of 2 cells with the learned potential PET-MAD, 64 runs (168 atoms): 2,090 to 5,038 s each on 4 vCPUs (AMD EPYC, Intel Xeon).", "r²SCAN relaxation in our DFT code, 128 runs (168 atoms): 156 to 801 s each on 16 vCPUs (AMD EPYC, Intel Xeon).", "HSE06 single point in our DFT code, 4 runs (168 atoms): 459 to 855 s each on 16 vCPUs (AMD EPYC, Intel Xeon)."]}